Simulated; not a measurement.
{"material": "amorphous Al₅₅Hf₄₅ oxynitride with 46% N", "nominal_atomic_percent": {"Al": 22.89, "Hf": 18.73, "N": 26.85, "O": 31.52}, "how_its_cells_were_made": "The learned potential PET-MAD-S 1.6 cooled 6 melts of about 101 atoms (starting temperature 3600 to 4500 K) at 80 to 98 K/ps, with its pressure corrected to DFT's, to 45% of their starting temperature, and then to 300 K in a few ps. VASP, in r²SCAN+rVV10 without spin, then relaxed each glass's atoms and volume at 0 K. Springs kept the hot anions from pairing. So fast a quench leaves more disorder than a real glass has, and the composition may really crystallise or unmix.", "cell": "Number 3 of 6. One cell's values scatter about the glass's.", "atoms_in_the_cell": {"Al": 23, "Hf": 19, "N": 27, "O": 32}, "structure": {"method": "A learned potential's quench, last relaxed in r²SCAN+rVV10 by our DFT code.", "cubic_cell_side_angstrom": 10.719, "positions_angstrom": {"Al": [[6.66, 8.93, 1.82], [7.61, 7.96, 8.15], [4.0, 8.81, 6.23], [9.79, 8.44, 6.06], [4.88, 10.01, 3.94], [4.96, 3.69, 2.36], [6.31, 10.33, 9.8], [10.61, 9.84, 3.21], [0.78, 2.98, 5.34], [3.36, 10.44, 8.57], [9.49, 2.95, 7.07], [9.23, 0.75, 5.24], [0.72, 7.29, 1.49], [10.61, 8.76, 8.9], [0.98, 0.47, 0.08], [9.5, 1.81, 1.88], [6.56, 10.27, 6.69], [6.7, 2.44, 0.15], [9.01, 6.64, 10.44], [1.45, 7.46, 4.33], [7.86, 4.79, 8.68], [9.91, 5.6, 5.05], [9.25, 9.42, 0.48]], "Hf": [[5.79, 5.8, 10.48], [3.63, 9.35, 0.97], [3.61, 1.8, 0.02], [6.67, 4.14, 5.17], [6.95, 7.41, 4.84], [3.58, 4.95, 5.09], [4.13, 1.95, 5.71], [6.93, 1.65, 3.06], [3.54, 4.43, 8.07], [2.47, 1.53, 2.95], [1.74, 7.57, 7.22], [1.41, 2.15, 7.97], [8.38, 5.03, 2.52], [1.35, 10.4, 5.8], [4.25, 6.82, 2.71], [10.64, 3.86, 10.42], [6.16, 2.57, 8.03], [2.25, 6.31, 10.18], [1.51, 4.5, 2.56]], "N": [[0.18, 7.02, 5.6], [4.09, 5.79, 9.43], [8.85, 1.59, 3.65], [3.69, 3.41, 3.72], [5.21, 2.23, 1.25], [8.08, 8.01, 6.43], [0.95, 7.28, 9.06], [3.74, 0.64, 4.26], [2.39, 3.2, 6.27], [4.51, 10.49, 10.12], [10.67, 1.56, 6.23], [2.44, 0.27, 1.29], [9.41, 5.13, 9.53], [0.92, 5.47, 0.84], [6.57, 3.95, 9.78], [6.77, 3.84, 2.98], [2.05, 0.86, 9.38], [7.78, 3.64, 7.15], [5.24, 6.11, 4.45], [5.59, 9.2, 5.45], [2.45, 7.75, 0.87], [3.35, 8.76, 7.89], [2.42, 8.66, 5.32], [5.03, 3.95, 6.58], [2.48, 6.08, 3.57], [8.1, 5.61, 4.65], [0.27, 9.3, 7.21]], "O": [[4.2, 2.65, 8.92], [9.83, 7.74, 0.89], [6.82, 1.28, 9.49], [2.46, 3.03, 1.31], [0.03, 1.84, 0.59], [7.88, 1.7, 1.18], [9.87, 9.78, 4.82], [10.27, 2.67, 8.64], [0.96, 2.85, 3.61], [5.34, 0.88, 7.13], [7.46, 8.05, 3.08], [6.13, 2.13, 4.89], [10.32, 4.14, 5.97], [5.42, 7.87, 1.04], [7.46, 9.58, 0.35], [6.13, 10.41, 2.72], [4.73, 5.25, 1.5], [7.72, 6.1, 0.89], [1.78, 3.95, 9.14], [1.09, 0.24, 3.8], [2.82, 5.89, 6.76], [10.42, 5.31, 3.35], [2.73, 0.64, 6.94], [7.01, 6.44, 8.84], [8.95, 8.14, 9.32], [10.58, 9.96, 10.17], [4.07, 8.81, 2.94], [9.51, 3.7, 1.52], [9.74, 10.43, 1.84], [0.61, 8.25, 2.98], [7.97, 0.49, 6.38], [6.64, 9.43, 8.31]]}}, "density": {"method": "The volume that VASP's r²SCAN+rVV10 gave after the learned potential's quench.", "known_error": "It was 4% from the measured density (root mean square) in 45 oxide glasses and dense films.", "g_per_cm3": 6.61}, "thermal_conductivity": {"method": "Calculated by the harmonic theory of Allen and Feldman, in r²SCAN+rVV10 without spin, by our plane-wave PAW DFT code. That relaxed the cell's atoms again at its volume, to 0.003 eV/Å, and found its force constants by perturbation theory, at 500 eV and Γ. They were interpolated to 4×4×4 wavevectors, with the long-ranged forces of the Born charges. A mode's diffusivity sums its couplings to the others by the heat flux, and we gave that sum's delta function a Gaussian's standard deviation of 1.3 meV, which is four spacings of the lower half of the modes. The modes have Bose–Einstein statistics, and the structure is frozen at every temperature. Anharmonicity, the long free paths of sound waves, any electrons' heat and a film's interfaces are left out.", "known_error": "It usually reads low, and it failed its check on films. For about 55 bulk oxide glasses at room temperature, it gave a median 0.8 of the measured value, and 0.65 to 1.1 for eight in ten. About a quarter of those were measured as diffusivities, which we multiplied by our own heat capacities. For 19 oxide and nitride films the median was 0.8 too, but that range was 0.5 to 1.6, and it predicted the changes between one laboratory's films no better than assuming none. In–Zn and In–Ga–Zn oxides read 0.45 to 0.75, and no oxide of Hf or Zr could be checked. Other temperatures are nearly unchecked, and the cold values can be much lower still, as Si₃N₄'s was at 100 K.", "at_300_k_w_per_m_k": 0.846, "along_x_y_and_z_at_300_k_w_per_m_k": [0.794, 0.82, 0.924], "by_temperature_w_per_m_k": {"100 K": 0.353, "150 K": 0.523, "200 K": 0.661, "250 K": 0.766, "300 K": 0.846, "400 K": 0.95, "500 K": 1.01, "600 K": 1.05}}, "dielectric_response": {"method": "Perturbation theory in r²SCAN+rVV10 by our DFT code, on a shifted 2×2×2 mesh, with the ions' part from the harmonic modes at Γ. One soft mode can dominate that part in a cell.", "known_error": "These weren't themselves checked against measurements. In 356 oxide cells both constants were a median 2% above those of a method in VASP, whose static constant erred by about 25% against measured oxides. That one was 1.6 to 1.8 times too high for five of nine films with much La or Zr, and only 0.4 to 0.6 of the four highest measured constants, those of Nb₂O₅, SrTa₂O₆, LaLuO₃ and a bismuth borate.", "electronic_dielectric_constant": 4.6, "static_dielectric_constant": 16.2, "mean_born_charges_e": {"Al": 2.83, "Hf": 4.51, "N": -2.82, "O": -2.33}}, "run_times": ["r²SCAN+rVV10 relaxation, perturbation theory with a field and Allen–Feldman sums in our DFT code (101 atoms): 635 s on 16 vCPUs (AMD EPYC)."]}